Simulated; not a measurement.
{"formula": "W2MoTe2Se4", "space_group": "P-6m2", "property": "point defect", "of": {"defect": "Te vacancy"}, "method": {"name": "DD-RSH-CAM supercell at one k-point, with the atoms held where r²SCAN+rVV10 left them after a search in PBEsol, and corrected for its size", "program": "VASP 6.6.1, with our DFT code for the band gap and the permittivities, and pydefect 0.10.1 for the correction", "known_error": "Seven anion vacancies' levels were 0.2 eV from measured ones on average."}, "notes": ["The remaining notes are on the crystal's structure and ground state.", "Without spin–orbit coupling, a narrow gap in r²SCAN+rVV10 of a compound of Sb, Te, Hg or Tl can be too wide as well as too narrow."], "caution": "Some of these results are doubtful; see the notes after them.", "values": {"stable_charges": null, "transition_levels": null}, "structure": {"cell": {"a": 3.372, "c": 20.915}, "sites": [["W", "2g", 0, 0, 0.3295], ["Mo", "1c", "1/3", "2/3", 0], ["Te", "2g", 0, 0, 0.089], ["Se", "2h", "1/3", "2/3", 0.251], ["Se", "2h", "1/3", "2/3", 0.4079]], "relaxed_in": "r²SCAN+rVV10", "starting_structure": "a calculated one from the Alexandria database"}, "ground_state": {"method": "r²SCAN+rVV10", "program": "our DFT code", "energy_above_hull_meV_per_atom": 40, "magnetic_order": "none"}, "notes_on_the_results": {"notes": ["Charges from +2 to −2 were calculated, in a supercell of 81 atoms whose images lie 10.1 Å apart. There, at one mean-value k-point, away from Γ, VASP relaxed nine defect structures with PBEsol, and then, with r²SCAN+rVV10, the best at each charge that the defect held. A relaxation stops, often at its first step in the second functional, once it is predicted to gain under 4 meV more in the first or 8 meV in the second, and that gain is counted. One that runs out of steps may have up to 50 meV left. The size correction (after Kumagai and Oba) uses a static permittivity taken as 6.1 to 16.7 by axis. In our DFT code's perturbation theory with r²SCAN a polar vibration is too near zero in frequency to fix the permittivity, and that vibration is taken as real and very soft.", "VASP then ran DD-RSH-CAM on three of the defect's structures and on the perfect cell, with the atoms held. Those are the states that were stable in r²SCAN or might become so, and the hybrid hasn't tested any other charge. The valence-band top is the perfect cell's highest level, moved by r²SCAN's step from its k-point to the true top, and the gap of 1.1 eV is DD-RSH-CAM's by our DFT code. These values leave out spin–orbit coupling, which narrows the ground state's gap by 0.07 eV. DD-RSH-CAM's share of exact exchange falls from 100% at short range to 8% at long range, which is the inverse of the crystal's electronic permittivity, and is half way between at 0.4 Å. Where a band edge is made of d levels whose shell isn't full, DD-RSH-CAM's gap can be far too wide: by 1 to 3 eV in the monoxides from MnO to NiO (Liu et al., 2020, J. Phys.: Condens. Matter 32, 015502). In our tests it is 0.7 eV too wide in TiO₂, whose shell is empty, and in LiCoO₂, whose cobalt has no moment, it is 6.5 eV where HSE06 gives 4.2.", "Its levels in DD-RSH-CAM aren't settled, since not every run finished soundly.", "Counting from the valence-band top, the study from r²SCAN+rVV10's energies, in HSE06's gap of 1.1 eV, has no level in the gap.", "These further numbers aren't settled. By DD-RSH-CAM's own states, at 0 and −1, the charge is 0 throughout the gap."]}, "run_times": {"this_property": ["Our DFT code, r²SCAN DFPT permittivity and Born charges with their ground state (9 atoms, 162 k-points, further k-points of its own for the field's response): 19 s on 16 vCPUs (AMD EPYC).", "Our DFT code, RPA@r²SCAN dielectric matrix at one q-point with its ground state (9 atoms, 9 k-points, 859 empty bands, 150 eV screening cutoff): 35 s on 16 vCPUs (Intel Xeon).", "Our DFT code, DD-RSH-CAM single point, 2 runs (9 atoms, 128 k-points): 43 to 52 s each on 16 vCPUs (AMD EPYC).", "Our DFT code, DD-RSH-CAM's screened stand-in single point with band energies (9 atoms, 128 k-points, bands at 3 k-points): 98 s on 16 vCPUs (AMD EPYC).", "Our DFT code, r²SCAN single point, 2 runs (9 atoms): 10 s (98 k-points) and 19 s (242 k-points) on 4 vCPUs (AMD EPYC).", "Our DFT code, r²SCAN single point with band energies, 3 runs (9 atoms, 162 k-points): from 19 s (bands at 12 k-points) to 37 s (bands at 80 k-points) on 4 vCPUs (AMD EPYC), summing to 81 s.", "Our DFT code, HSE06 single point with band energies (9 atoms, 128 k-points, bands at 3 k-points): 1.9 min on 16 vCPUs (AMD EPYC).", "Our DFT code, HSE06 single point (9 atoms, 128 k-points): 51 s on 16 vCPUs (AMD EPYC).", "Our DFT code, r²SCAN single point with band energies (9 atoms, 162 k-points, bands at 4 k-points): 14 s on 4 vCPUs (AMD EPYC).", "Our DFT code, r²SCAN DFPT Γ-point phonons, permittivity and Born charges with their ground state (9 atoms, 162 k-points, further k-points of its own for the field's response): 67 s on 16 vCPUs (AMD EPYC).", "pydefect, finite-size charge corrections, 10 runs: 2 to 4 s each on 4 vCPUs, summing to 31 s.", "Its runs, timed or not, include those on the perfect crystal, and the semilocal search for the defect's structures."]}}